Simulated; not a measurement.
{"formula": "NaClO3", "space_group": "P2_13", "property": "relaxed structure and ground state", "method": {"name": "r²SCAN", "program": "dft", "in_general": "The crystal is relaxed with density functional theory in a plane-wave PAW code, using r²SCAN, a meta-GGA functional, with spin. DFT starts from a learned potential's guess (PET-MAD or PET-OMat) where that lies near the starting structure, and from the starting structure too where the guess goes far. A few collinear magnetic orders are tried wherever a moment survives, and the relaxation keeps the starting symmetry unless such an order lowers it. All this is at 0 K, for perfectly ordered crystals, without zero-point energy, spin–orbit coupling, a Hubbard U or long-range dispersion forces."}, "values": {"volume_Å3_per_atom": 13.98, "density_g_per_cm3": 2.53, "formation_energy_eV_per_atom": -0.735, "cohesive_energy_eV_per_atom": 2.91, "band_gap_eV": 6.23, "least_direct_gap_eV": 6.23, "magnetic_order": "none"}, "structure": {"cell": {"a": 6.539}, "sites": [["Na", "4a", 0.0692, 0.0692, 0.0692], ["Cl", "4a", 0.4152, 0.4152, 0.4152], ["O", "12b", 0.0007, 0.1993, 0.4063]], "relaxed_in": "r²SCAN", "starting_structure": "a measured one from the Crystallography Open Database", "before_relaxation": {"space_group": "P2_13", "cell": {"a": 6.57}, "sites": [["Na", "4a", 0.064, 0.064, 0.064], ["Cl", "4a", 0.417, 0.417, 0.417], ["O", "12b", 0, 0.197, 0.408]]}}, "measured": ["Measured at an unlisted temperature: a = 6.570 Å (Zeitschrift für Kristallographie 71, 517, 1929; COD 1010216). Cells that old were often given in kX units, and so may be 0.2% too short. The relaxed volume is 1.4% smaller. In the measured cell, the relaxed fractional coordinates put every atom within 0.06 Å of its measured place."], "notes_on_the_results": {"notes": ["Relaxed NaClO₃: space group P2_13, 20 atoms in the primitive cell, 13.98 Å³ per atom, 2.53 g/cm³", "Neighbours: Na has 6 O (3 at 2.41 and 3 at 2.47 Å) [NaO₆ octahedron, angles 84 to 105°]. Cl has 3 O at 1.49 Å. O has 1 Cl at 1.49 Å and 2 Na at 2.41 and 2.47 Å.", "Formation energy: −0.735 eV per atom, from bcc Na (space group Im-3m), Cl₂ molecules and O₂ molecules.", "Cohesive energy: 2.91 eV per atom, from free atoms. The elements' own are Na 1.08, Cl 1.30, O 2.84. The calculated values leave out spin–orbit coupling, which hardly changes the cohesive energy of this crystal. That estimate has only the changes in the elements' own cohesive energies.", "Magnetism: no moments survive from a start with parallel spins.", "Band gap (r²SCAN): 6.23 eV, direct, at a point near k = (0.4, 0, 0). Here k is in the reciprocal axes of the conventional cell."]}, "run_times": {"this_calculation": ["r²SCAN single point, 2 runs (20 atoms): 7 s (128 k-points) and 16 s (32 k-points, spin-polarised) on 4 vCPUs (AMD EPYC).", "r²SCAN relaxation (20 atoms, 32 k-points, 5 steps): 20 s on 4 vCPUs (AMD EPYC).", "r²SCAN single point with band energies, 2 runs (20 atoms, 32 k-points): 9 s (bands at 13 k-points) and 18 s (bands at 33 k-points) on 4 vCPUs (AMD EPYC).", "Together these used 4.7 vCPU-minutes."]}}